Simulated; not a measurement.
{"formula": "Ga2O3", "space_group": "Pbcn", "property": "point defect", "of": {"defect": "N on O's site", "site": ["O", "8d", 0.1538, 0.3925, 0.3971]}, "method": {"name": "r²SCAN supercell at one k-point, searched from several starting structures in PBEsol, relaxed in VASP, given its energies by single points in our DFT code, corrected for its size, and set against HSE06's band edges", "program": "VASP 6.6.1 for the supercells' structures, with our DFT code for their energies, our DFT code for the band edges and the permittivity, and pydefect 0.10.1 for the correction", "known_error": "Twenty-four acceptors' levels were 0.26 eV from measured ones on average, and mostly too deep; formation energies were 0.5 eV off for Schottky and Frenkel pairs, nearly all in halides, and a like calculation of neutral oxygen vacancies was 0.8 eV off. All those tests but the oxygen vacancies' had VASP's energies for the supercells, and not our DFT code's. The cells weren't relaxed again in our DFT code, which would usually change the energies only slightly. A capture's relaxation and emission peak are more sensitive to that."}, "notes": ["The remaining notes are on the crystal's structure and ground state.", "The gap in r²SCAN is typically 20 to 30% too narrow, by our tests."], "caution": "The crystal's structure or ground state is in some doubt; see the notes after the results.", "values": {"host_band_gap_eV": 4.3, "stable_charges": [3, 2, 1, 0, -1], "further_charges_may_be_stable": true, "transition_levels": [{"charges": "+3/+2", "above_valence_band_eV": null, "below_conduction_band_eV": null}, {"charges": "+2/+1", "above_valence_band_eV": 1.43, "below_conduction_band_eV": 2.87}, {"charges": "+1/0", "above_valence_band_eV": null, "below_conduction_band_eV": null}, {"charges": "0/-1", "above_valence_band_eV": 2.3, "below_conduction_band_eV": 1.99}], "formation_energy_with_fermi_level_at_valence_band_top_eV": {"+3": null, "+2": null, "+1": null, "0": 3.19, "-1": 5.5}, "formation_energy_with_fermi_level_in_mid_gap_eV": 3.19, "growth_for_these_energies": {"favours_the_defect": "most", "chemical_potentials_from_elements_at_0_K_eV": {"N": -1.03, "O": -2.65}, "in_equilibrium_with": ["N₂ gas at 1000 K and 1 bar", "solid Ga₁₁O₁₅N from the Materials Project"]}, "unpaired_electrons": {"+3": null, "+2": null, "+1": null, "0": 1, "-1": 0}, "capture_of_a_carrier": {"charge_before": -1, "captures": "hole", "zero_phonon_line_eV": 2.3, "relaxation_energy_eV": null, "mean_phonon_energy_meV": null, "huang_rhys_factor": null, "classical_barrier_to_nonradiative_capture_eV": null, "emission_peak_if_radiative_eV": null, "emission_width_at_300_K_eV": null}}, "measured": ["Measured on Ga2O3 (β, C2/m): defect level above the valence band 0.165 eV (film, for N, acceptor)."], "structure": {"cell": {"a": 7.351, "b": 4.996, "c": 5.11}, "sites": [["Ga", "8d", 0.1138, 0.2473, 0.0286], ["O", "4c", 0, 0.9525, 0.25], ["O", "8d", 0.1538, 0.3925, 0.3971]], "relaxed_in": "r²SCAN", "starting_structure": "a calculated one from the Materials Cloud three-dimensional crystals database, as copied in the data set Massive Atomic Diversity"}, "ground_state": {"method": "r²SCAN", "program": "our DFT code", "energy_above_hull_meV_per_atom": 77, "magnetic_order": "none"}, "notes_on_the_results": {"notes": ["Charges from +3 to −1 were calculated, in a supercell of 80 atoms whose images lie 10.0 Å apart. There, at one mean-value k-point, away from Γ, VASP relaxed 18 defect structures with PBEsol, and then, with r²SCAN, the best at each charge that the defect held. A relaxation stops, often at its first step in the second functional, once it is predicted to gain under 4 meV more in the first or 8 meV in the second, and that gain is counted. One that runs out of steps may have up to 50 meV left. The size correction (after Kumagai and Oba) uses a static permittivity of 13.2 to 19.3 by axis. Of two sites it is on the one that is lowest at a charge of −1, by 0.25 eV in PBEsol. Its other charges were started only there, and on another site its levels may differ.", "Aligned by the mean electrostatic potential, HSE06's valence-band top lies 0.80 eV below r²SCAN's, and its conduction-band bottom 0.26 eV above r²SCAN's, whose gap is 3.24 eV with the supercell's settings. Unless it is said below, a deep level stays put while those edges move, so its depth changes by that edge's shift.", "The formation energies and levels are from single points in our DFT code with r²SCAN, at the same k-point, on the structures that VASP relaxed: the perfect cell's and the defect's at charges of +3, +2, +1, 0 and −1. The elements' energies are our DFT code's too, as the chemical potentials are. The structures, the spins, the orbitals that decide which states count and the relaxation that follows a capture are VASP's. So are r²SCAN's own gap and band edges above, and the energy by which the perfect crystal traps a carrier, which therefore compares only roughly with the energies here.", "At a charge of −1, it has 4 Ga at 1.90 to 2.00 Å, where O had 4 Ga at 1.94 to 2.13 Å. At a charge of 0, with one unpaired electron and 69% of the atoms' spin on one N, it has 4 Ga at 1.94 to 2.33 Å, where O had 4 Ga at 1.94 to 2.13 Å. At a charge of +1, it has 1 O at 1.57 Å and 3 Ga at 1.88 to 2.06 Å, where O had 4 Ga at 1.94 to 2.13 Å (of which 1 Ga is now 2.93 Å away), and lies 0.7 Å off the site. At a charge of +2, with one unpaired electron and 73% of the atoms' spin on one N and one O, it has 1 O at 1.39 Å and 2 Ga at 1.90 to 2.09 Å, where O had 4 Ga at 1.94 to 2.13 Å (of which 2 Ga are now 2.36 to 3.03 Å away), and lies 0.8 Å off the site. At a charge of +3, it has 2 O at 1.46 to 1.49 Å and 1 Ga at 1.94 Å, where O had 4 Ga at 1.94 to 2.13 Å (of which 3 Ga are now 2.16 to 2.84 Å away), and lies 0.9 Å off the site, and 2 O atoms have moved 0.6 to 0.8 Å towards the defect's site.", "At a charge of −1 the defect can capture a hole from the valence-band top, which frees 2.30 eV. The energy that the atoms then give to phonons is uncertain, since before they move the captured carrier may lie partly in a band, so it isn't given, and nor is what follows from it. Any error in HSE06's gap passes into these energies. The hole is taken from its band's edge, though by this method it first traps itself in this crystal, by 0.76 eV, which would lower the zero-phonon line by as much.", "N₂ and O₂ are taken as no richer than at 1000 K and 1 bar, and all else is at 0 K. With the Fermi level near enough to the valence-band top its energy is below zero, so it would form until it had pushed the Fermi level back.", "The charge +2 came out stable by no more than this method's error, so it may not be stable at all. No charge more positive than +3 was calculated, though it may reach one, so a level may be missing, and the formation energy too high. Only the nearest neighbours are listed, so longer bonds may be left out. HSE06 often makes so wide a gap too narrow, by a few tenths of an eV or, in the widest, by over 2 eV, so levels may lie further from one edge or both than is given, and one just inside the true gap may be missed. The edges' error also passes into the formation energies of charged states, and of those with a shallow or localised carrier.", "With two or more holes, this defect may have a lower structure than the search found, since the atoms around it can then bond or move in more ways than were tried. So the values that this is likeliest to change aren't given, and the others are for the structures that were found.", "The remaining notes are on the crystal's structure and ground state.", "The crystal lies 77 meV per atom above another structure of this formula, a measured one (COD 2004987) in space group C2/m."]}, "run_times": {"this_property": ["Our DFT code, r²SCAN single point (20 atoms, 75 k-points): 8 s on 4 vCPUs (AMD EPYC).", "Our DFT code, HSE06 single point with band energies (20 atoms, 36 k-points, bands at 4 k-points): 67 s on 16 vCPUs (AMD EPYC).", "Our DFT code, r²SCAN single point with band energies (20 atoms, 96 k-points, bands at 4 k-points): 11 s on 4 vCPUs (AMD EPYC).", "Our DFT code, r²SCAN DFPT Γ-point phonons, permittivity and Born charges with their ground state (20 atoms, 75 k-points, further k-points of its own for the field's response): 37 s on 16 vCPUs (AMD EPYC).", "pydefect, finite-size charge corrections, 21 runs: 2 to 3 s each on 4 vCPUs (AMD EPYC), summing to 51 s.", "Our DFT code, r²SCAN single point, 6 runs (80 atoms, 1 k-point): from 24 s to 1.7 min (spin-polarised, charged cell) on 4 vCPUs (Intel Xeon), summing to 5.8 min.", "Its runs, timed or not, include those on the perfect crystal, and any on an element, but not those behind its hull of competing phases."]}}